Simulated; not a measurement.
{"formula": "Sn3Se3S", "space_group": "Cmcm", "property": "optical response and colour of a metal", "method": {"name": "r²SCAN+rVV10", "program": "dft", "known_error": "In our tests on 21 metals, its reflectance near 633 nm missed the measured one by 4 percentage points in the median, but by 19 to 28 in copper, TiN and AuAl₂, and in an earlier test by 38 in VN."}, "notes": ["The spectrum is that of independent particles, without local fields or spin–orbit coupling. The free electrons' damping isn't calculated, but taken as 0.1 eV. The transitions between bands are smeared by 0.1 eV, and their lifetimes, which would smooth peaks and dips, are left out.", "A reflectance is a flat surface's at normal incidence, and the colour is that of its mirror reflection in daylight. They and ε are means over polarisations. The film is free-standing and has that mean ε, and the sunlight is AM1.5G. The sphere is far smaller than the wavelength, and a value for a range is a mean over photon energy.", "The lowest plasmon is taken as the first energy at which ε₁ rises through zero with an ε₂ under 2, or under 5 if that zero is sharp. The strongest peak of energy loss can lie far higher. Over 8 eV ε₁ often grazes zero, so the plasmon can be many eV wide, and another zero could have counted. Its energy hasn't been tested against measurement."], "structure": {"cell": {"a": 11.18, "b": 11.543, "c": 5.752}, "sites": [["Sn", "4c", 0, 0.1285, 0.25], ["Sn", "8g", 0.2335, 0.3762, 0.25], ["Se", "4c", 0, 0.8746, 0.25], ["Se", "8g", 0.245, 0.6264, 0.25], ["S", "4c", 0, 0.3511, 0.25]], "relaxed_in": "r²SCAN+rVV10", "starting_structure": "a calculated one from the Alexandria database"}, "values": {"unscreened_plasma_energy_of_free_electrons_eV": 3.37, "least_unscreened_plasma_energy_over_polarisations_eV": 2.79, "polarisation_of_plasmon_and_onset": "along c", "lowest_plasmon_eV": 16.44, "interband_onset_eV": null, "reflectance_percent": {"450 nm": 50, "550 nm": 44, "633 nm": 41, "650 nm": 41}, "permittivity_at_633_nm": {"ε1": 12, "ε2": 12}, "interband_ε2": {"0.5 eV": 37, "0.75 eV": 11, "1 eV": 6.7, "1.25 eV": 7.6, "1.5 eV": 5.0, "2 eV": 13, "3 eV": 15, "5 eV": 7.6}, "colour_CIELAB": {"L*": 73, "a*": -1, "b*": -6, "C*": 6}, "sunlight_absorbed_by_an_opaque_piece_percent": 54, "daylight_through_a_10_nm_film_percent": 27, "width_of_hyperbolic_range_eV": 0.0, "absorption_of_a_small_sphere_in_water_um2_per_um3": {"400 to 700 nm": 11, "700 to 1350 nm": 8.6}, "mean_interband_ε2_from_800_to_2500_nm": 10}, "ground_state": {"method": "r²SCAN+rVV10", "program": "dft", "energy_above_hull_meV_per_atom": 109, "magnetic_order": "none"}, "notes_on_the_results": {"notes": ["The free electrons' plasma energy is 3.37 eV (2.8 along a, 2.9 along b and 4.2 along c). The plasmon is given for light polarised along c, where the crystal conducts best. That polarisation's ε₁ first rises through zero at 0.98 eV, but with an ε₂ of 11 that is too damped to count as a plasmon. The lowest zero that is sharp, or has little loss, is the plasmon at 16.44 eV. By axis, the lowest plasmons are: none under 8 eV (a zero at 1.10 eV is too damped) along a, 1.22 eV along b and none under 8 eV (a zero at 0.98 eV is too damped) along c.", "Up to 8 eV, the mean ε₂ of the transitions between bands has a local peak of 20 at 2.6 eV. For light polarised along c, the ε₂ of the transitions between bands is already over 1 at 0.3 eV, the lowest energy that is looked at, so no onset is given. A clear window, in which it stays under 1 just above the plasmon, is looked for only where the plasmon lies under 5 eV.", "At 633 nm, depending on the polarisation, it reflects 38% along a, 41% along b and 46% along c, a contrast of 9 points by the unrounded values.", "Between 0.5 and 5 eV, a small sphere of it in water absorbs with its most prominent peak at 1.12 eV, where its cross-section for each volume is 16 μm² per μm³ and ε is −3.8 + 4.5i for the polarisation that absorbs most. By 5 eV that cross-section has risen further, to 73. The sphere's plasmon needs ε₁ near −3.5 and a small ε₂.", "From 2.90 eV to 4.53 eV, ε₁ is negative for one polarisation and positive for another, and that is the widest of several such stretches. But to count as hyperbolic it has to be larger in size than ε₂ in both, and no such range is 0.05 eV wide. Within that stretch it comes nearest at 4.20 eV, where ε is 1.4 + 11i along a, −1.4 + 10i along b and −5.5 + 9.6i along c.", "The remaining notes are on the crystal's structure and ground state.", "Another structure of this formula, one from Alexandria in space group P2_1/m, lies 75 meV per atom below the crystal."]}, "run_times": {"this_property": ["r²SCAN+rVV10 single point with independent-particle optics (14 atoms, 160 k-points, 80-point k-mesh for the optics, 200 bands, k·p interpolation between the k-points): 40 s on 16 vCPUs (AMD EPYC)."]}}